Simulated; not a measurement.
{"formula": "V8MoCr2", "space_group": "C2/m", "property": "magnetic moments under pressure", "method": {"name": "r²SCAN, from cells of slightly less and more volume with the shape and atoms relaxed, at 0 K", "program": "dft", "known_error": "In our tests of r²SCAN on three strongly magnetic metals, the net moment's fall with pressure was within 12% of the measured one in two of them, but three times too small in YFe₂, and in 29 crystals whose d ln m/d ln V was 1 or more, another meta-GGA found no magnetic order in half, and typically differed by a factor of two in the rest."}, "notes": ["The remaining notes are on the crystal's structure and ground state.", "r²SCAN puts the magnetic metals Cr, Fe and Co too low in energy beside many of their compounds, so one that has been made can seem unstable, most of all where that element is among its competing phases.", "r²SCAN can give a metal moments that are too large, or that the real one lacks, and can choose the wrong order."], "values": {"log_moment_slope_with_log_volume": 12.2, "hydrostatic_bulk_modulus_GPa": 155}, "structure": {"cell": {"a": 15.05, "b": 2.981, "c": 6.762, "beta": 106.69}, "sites": [["V", "4i", 0.0934, 0, 0.4644], ["V", "4i", 0.1851, 0, 0.9042], ["V", "4i", 0.3604, 0, 0.8133], ["V", "4i", 0.454, 0, 0.2721], ["Mo", "2a", 0, 0, 0], ["Cr", "4i", 0.2713, 0, 0.3678]], "relaxed_in": "r²SCAN", "starting_structure": "a calculated one from the Alexandria database"}, "ground_state": {"method": "r²SCAN", "program": "dft", "energy_above_hull_meV_per_atom": 37, "magnetic_order": "antiferromagnetic"}, "notes_on_the_results": {"notes": ["With 2% less and more volume (steps of 0.02 in ln V), and the shape and atoms relaxed, in the same magnetic order, the pressure changes by +3.28 and −2.92 GPa, which is a bulk modulus of 155 GPa. Each 1% of volume changes a by 0.28%, b by 0.35% and c by 0.36%, and the angles too.", "The integral of the spin density's size, which is 0.58 μB per atom, changes by −25.78% when squeezed and by +22.87% when stretched, so d ln m/d ln V is 12.16."]}, "run_times": {"this_property": ["r²SCAN relaxation in a fixed cell, 11 runs (11 atoms, 648 k-points, spin-polarised): from 92 s (2 steps) to 3.5 min (5 steps) on 16 vCPUs (AMD EPYC), summing to 27 min."]}}